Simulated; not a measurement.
{"formula": "IrSbS0.25Te0.75", "space_group": "P2_13", "property": "random alloy", "of": {"alloy": "IrSbS1-xTex", "x": 0.75}, "method": {"name": "r²SCAN on a special quasirandom cell of 96 atoms, at 0 K and without the entropy of mixing; the gap is HSE06's without spin–orbit coupling, self-consistent on one k-point, plus what a dense mesh adds in the end members, and with degenerate band edges averaged", "program": "The DFT code, and icet 4.0 for the arrangement", "known_error": "In our tests on nine compounds of Pd, Pt or Ir without moments, none an oxide, fluoride or chloride, HSE06 missed the measured gap by 0.3 eV on average, either way; in 15 alloys, mostly of tetrahedral semiconductors, its bowing was 0.2 eV off on average."}, "notes": ["A point with no name holds a band edge of an end member, and in the alloy may lie on a valley's slope.", "The distances are means over each shared site's 4 nearest atoms.", "Coordinates of k are in the reciprocal axes of the conventional cell."], "structure": {"cell": {"a": 6.367}, "sites": [["Ir", "4a", 0.0004, 0.0004, 0.0004], ["Sb", "4a", 0.3744, 0.3744, 0.3744], [{"S": 0.25, "Te": 0.75}, "4a", 0.6229, 0.6229, 0.6229]], "relaxed_in": "r²SCAN", "starting_structure": "one between the relaxed IrSbS and IrSbTe, both begun in the structure of IrSbS, which is a calculated one from the Materials Project"}, "values": {"band_gap_eV": 1.47, "band_gap_with_spin_orbit_eV": 1.43, "gap_type": "indirect", "valence_top_at": "near k = (0.4, 0, 0.33)", "conduction_bottom_at": "Γ", "least_direct_gap_eV": 1.82, "gaps_to_the_conduction_edge_at_other_points_eV": {"near k = (0.2, 0.2, 0)": 1.6, "near k = (0.2, 0, 0)": 1.61, "near k = (0.48, 0.48, 0.48)": 1.73}, "bowing_at_this_x_eV": 0.38, "bowing_with_spin_orbit_eV": 0.3, "end_members_gaps_in_this_structure_eV": {"IrSbS": 2.21, "IrSbTe": 1.3}, "mixing_energy_meV_per_atom": 37.9, "interaction_parameter_eV_per_shared_site": 0.607, "formation_energy_eV_per_atom": -0.468, "density_g_per_cm3": 10.75, "volume_Å3_per_atom": 21.51, "volume_above_vegards_law_percent": 0.6, "mean_nearest_neighbour_distances_Å": {"Ir–S": 2.59, "Ir–Te": 2.66, "Sb–S": 2.59, "Sb–Te": 2.79}}, "ground_state": {"method": "r²SCAN", "program": "dft", "energy_above_hull_meV_per_atom": 41}, "notes_on_the_results": {"notes": ["The gap with spin–orbit coupling is HSE06's, less the 0.04 eV that the coupling takes from r²SCAN's gap in this cell.", "The bowing is of the gap from near k = (0.4, 0, 0.33) to Γ, which is 2.29 eV in IrSbS and 1.30 in IrSbTe.", "Among measured and predicted phases the hull is of IrSbTe (Pca2_1) and IrSbS (P2_13), and lies 3 meV per atom below the end members in this structure, from which the mixing energy is taken.", "The structure is the supercell's average, in IrSbS's symmetry, and the atoms lie up to 0.15 Å from its sites. A learned potential took the relaxation's first steps, and DFT finished it.", "The formation energy is relative to fcc Ir, rhombohedral Sb, orthorhombic S₈ and trigonal Te."]}, "run_times": {"this_property": ["r²SCAN single point, 3 runs (12 atoms): from 5 s (32 k-points) to 14 s (250 k-points) on 4 vCPUs (AMD EPYC), summing to 32 s.", "r²SCAN relaxation (12 atoms, 54 k-points, 5 steps): 13 s on 4 vCPUs (AMD EPYC).", "r²SCAN single point with band energies, 5 runs (12 atoms, 54 k-points): from 8 s (bands at 10 k-points) to 16 s (bands at 42 k-points) on 4 vCPUs (AMD EPYC), summing to 58 s.", "r²SCAN+SOC single point with band energies, 3 runs (12 atoms, 32 k-points): from 8 s (bands at 11 k-points) to 10 s (with a search for the band edges over many further k-points) on 16 vCPUs (AMD EPYC), summing to 27 s.", "The learned potential PET-MAD, first guess at the structure, which DFT may not use (12 atoms): 13 s on 4 vCPUs (AMD EPYC).", "r²SCAN single point, 5 runs (12 atoms): from 13 s (32 k-points, spin-polarised) to 18 s (64 k-points) on 4 vCPUs (AMD EPYC), summing to 72 s.", "r²SCAN relaxation, 3 runs (12 atoms): from 10 s (32 k-points, 2 steps) to 14 s (3×3×3 k-mesh, 5 steps) on 4 vCPUs (AMD EPYC), summing to 38 s.", "r²SCAN relaxation (96 atoms, 2×2×2 k-mesh, 4 steps): 2.3 min on 16 vCPUs (AMD EPYC).", "r²SCAN single point with band energies, 5 runs (12 atoms): from 8 s (32 k-points, bands at 10 k-points) to 15 s (32 k-points, bands at 33 k-points) on 4 vCPUs (AMD EPYC), summing to 56 s.", "r²SCAN single point with band energies (96 atoms, 1 k-point, bands at 20 k-points): 3.8 min on 16 vCPUs (AMD EPYC).", "The learned potential PET-MAD, relaxations of the shaken end members, with the choice of their supercell (96 atoms): 33 s on 4 vCPUs (AMD EPYC).", "HSE06 single point with band energies, 4 runs (12 atoms, bands at 5 k-points): from 21 s (8 k-points) to 43 s (54 k-points) on 16 vCPUs (AMD EPYC), summing to 2.2 min.", "icet and the learned potential PET-MAD, search for a special quasirandom structure, and its relaxation to start DFT from (96 atoms): 59 s on 4 vCPUs (AMD EPYC).", "r²SCAN+SOC single point with band energies, 2 runs (12 atoms, 8 k-points, bands at 5 k-points): 23 to 33 s each on 4 vCPUs (AMD EPYC).", "r²SCAN+SOC single point with band energies (96 atoms, 1 k-point, bands at 2 k-points): 3.6 min on 16 vCPUs (AMD EPYC).", "HSE06 single point with unfolded bands (96 atoms, 1 k-point, bands at 5 k-points): 54 min on 32 vCPUs (AMD EPYC).", "Together these used 33 vCPU-hours.", "Of these, the runs added for a random alloy's supercell (methods run: r²SCAN, a learned potential, HSE06, r²SCAN+SOC) used 33 vCPU-hours.", "A calculation may also rest on runs that weren't added for it.", "Its runs, timed or not, include those on its pure end members."]}}